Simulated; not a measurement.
{"formula": "Cs4GeCl6", "space_group": "R-3c", "property": "band gap", "method": {"name": "HSE06, without phonons or spin–orbit coupling, but for the values that name the coupling", "program": "dft"}, "values": {"band_gap_eV": 4.74, "gap_type": "direct", "valence_top_at": "Γ", "conduction_bottom_at": "Γ", "least_direct_gap_eV": 4.74, "band_gap_with_spin_orbit_eV": 4.73}, "structure": {"cell": {"a": 12.809, "c": 16.435}, "sites": [["Cs", "6a", 0, 0, 0.25], ["Cs", "18e", 0.3687, 0, 0.25], ["Ge", "6b", 0, 0, 0], ["Cl", "36f", 0.023, 0.1828, 0.4048]], "relaxed_in": "r²SCAN+rVV10", "starting_structure": "a guess, made by putting other elements into another crystal's structure, and relaxing or resizing it with learned potentials"}, "ground_state": {"method": "r²SCAN+rVV10", "program": "dft", "energy_above_hull_meV_per_atom": 25, "band_gap_eV": 4.05, "magnetic_order": "none"}, "notes_on_the_results": {"notes": ["The gap with spin–orbit coupling is HSE06's, less the 0.01 eV that the coupling takes from the gap in r²SCAN on this structure."], "on_the_method": {"known_error": "In our tests on ten ionic halides to which it gave 4 to 6 eV, HSE06 was 1.1 to 2.6 eV narrower than the measured band gap."}}, "run_times": {"this_property": ["HSE06 single point (22 atoms, 2×2×2 k-mesh): 28 s on 16 vCPUs (Intel Xeon).", "r²SCAN single point, 2 runs (22 atoms): 16 s (3×3×3 k-mesh) and 25 s (54 k-points) on 4 vCPUs (Intel Xeon).", "r²SCAN single point with band energies (22 atoms, 3×3×3 k-mesh, bands at 24 k-points): 16 s on 16 vCPUs (Intel Xeon).", "r²SCAN single point with band energies (22 atoms, 3×3×3 k-mesh, bands at 3 k-points): 18 s on 4 vCPUs (Intel Xeon).", "r²SCAN+SOC single point with band energies (22 atoms, 3×3×3 k-mesh, with a search for the band edges over many further k-points): 38 s on 16 vCPUs (Intel Xeon).", "Together these used 26 vCPU-minutes.", "Of these, the runs added for a study of the band edges with spin–orbit coupling (methods run: r²SCAN, r²SCAN+SOC) used 18 vCPU-minutes.", "A calculation may also rest on runs that weren't added for it."]}}